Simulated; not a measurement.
{"formula": "LuH2", "space_group": "Fm-3m", "property": "relaxed structure and ground state", "method": {"name": "rVV10", "program": "VASP 6.6.1", "in_general": "The crystal is relaxed with density functional theory in VASP, a plane-wave PAW code, using rVV10, a nonlocal van der Waals functional, with spin. DFT starts from a learned potential's guess (PET-MAD or PET-OMat) where that lies near the starting structure, and from the starting structure too where the guess goes far. A few collinear magnetic orders are tried wherever a moment survives, and the relaxation keeps the starting symmetry unless such an order lowers it. All this is at 0 K, for perfectly ordered crystals, without zero-point energy, spin–orbit coupling or a Hubbard U. VASP gives the energies, forces and stresses, and our own optimiser moves the atoms and the cell, with the stress corrected for the finite cutoff."}, "values": {"volume_Å3_per_atom": 10.67, "density_g_per_cm3": 9.18, "formation_energy_eV_per_atom": -0.68, "band_gap_eV": 0.0, "magnetic_order": "none"}, "structure": {"cell": {"a": 5.04}, "sites": [["Lu", "4a", 0, 0, 0], ["H", "8c", 0.25, 0.25, 0.25]], "relaxed_in": "rVV10", "starting_structure": "a measured one from the Crystallography Open Database", "before_relaxation": {"space_group": "Fm-3m", "cell": {"a": 5.033}, "sites": [["Lu", "4a", 0, 0, 0], ["H", "8c", 0.25, 0.25, 0.25]]}}, "measured": ["Measured at an unlisted temperature: a = 5.033 Å (Wyckoff, Crystal Structures, volume 1, 1963; COD 9009021). The relaxed volume is 0.4% larger."], "notes_on_the_results": {"notes": ["Relaxed LuH₂: space group Fm-3m, 3 atoms in the primitive cell, 10.67 Å³ per atom, 9.18 g/cm³", "Neighbours: Lu has 8 H at 2.18 Å and 12 Lu at 3.56 Å [LuH₈ cube]. H has 4 Lu at 2.18 Å.", "Formation energy: −0.680 eV per atom, from hcp Lu (space group P6_3/mmc) and H₂ molecules.", "Magnetism: no moments. No lower state came from starting with parallel spins.", "Band gap (rVV10): none, so it is a metal. The density of states at the Fermi level, averaged over about 0.1 eV, is 0.20 per eV per atom."]}, "run_times": {"this_calculation": ["VASP, rVV10 single point, 3 runs (3 atoms, light settings): from 12 s (9×9×9 k-mesh) to 19 s (5×5×5 k-mesh, spin-polarised) on 16 vCPUs (AMD EPYC), summing to 48 s.", "The learned potential PET-OMat, finite-difference Hessian to precondition DFT's relaxation, 2 runs (3 atoms): 6 to 8 s each on 4 vCPUs (Intel Xeon).", "VASP, rVV10 relaxation, 2 runs (3 atoms, 3 steps): 30 s (9×9×9 k-mesh) and 71 s (15×15×15 k-mesh) on 16 vCPUs (AMD EPYC).", "VASP, rVV10 single point with band energies (3 atoms, 11×11×11 k-mesh, bands at 132 k-points): 17 s on 16 vCPUs (AMD EPYC).", "Together these used 45 vCPU-minutes."]}}